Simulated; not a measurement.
{"formula": "Li2RhH4", "space_group": "I4/mmm", "property": "Bader charges", "method": {"name": "r²SCAN, with Bader's analysis of the density", "program": "our DFT code", "known_error": "In our tests on over 100 crystals, our DFT code's and VASP's mean charges of an element differed by 0.01 e in the median, and by about 0.3 e at most, in perchlorates, where our DFT code's match a calculation with all the electrons."}, "notes": ["Sites are numbered by element in the order of the structure's list, and are given only where an element's atoms differ by 0.05 e or more.", "A Bader charge is not an oxidation state: in a salt it's usually smaller, and in an alloy it also counts how the atoms share the space.", "Our own script averages the atoms' charges, and gives any maximum of the density on a bond between two like atoms of a non-metal or metalloid to those atoms.", "Electrons between the atoms, as in an electride, count as an atom's unless the density has a maximum there."], "values": {"mean_charges_e": {"Li": 0.89, "Rh": -0.16, "H": -0.41}, "charges_of_unlike_sites_e": {"H1": -0.32, "H2": -0.49}, "mean_basin_volumes_Å3": {"Li": 3.6, "Rh": 19.0, "H": 8.1}}, "structure": {"cell": {"a": 3.437, "c": 9.903}, "sites": [["Li", "4e", 0, 0, 0.3606], ["Rh", "2a", 0, 0, 0], ["H", "4c", 0, 0.5, 0], ["H", "4e", 0, 0, 0.1681]], "relaxed_in": "r²SCAN", "starting_structure": "a calculated one from the Alexandria database"}, "ground_state": {"method": "r²SCAN", "program": "our DFT code", "energy_above_hull_meV_per_atom": 0, "magnetic_order": "none"}, "run_times": {"this_property": ["Our DFT code, r²SCAN single point with Bader charges (7 atoms, 1,600 k-points): 4 s on 4 vCPUs (AMD EPYC)."]}}